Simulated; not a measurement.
{"fragment": "Ni(CH2CHCH2)Cp", "formula": "NiC8H10", "abbreviations": {"Cp": "cyclopentadienyl, C5H5"}, "face": "NiAl(110)", "about": "Part of a network of reactions for the thermal atomic layer deposition of NiAl on itself. The slab was cut from the crystal at rev-vdW-DF2's lattice (a = 2.881 Å), and is 6.2 Å thick, with its lowest 50% of atoms held and Al and Ni outermost. In rev-vdW-DF2 it had the lowest surface energy of 8 endings of 5 low-index faces that aren't polar, each in its smallest cell, at chemical potentials midway between those of the film's equilibria with its two neighbouring solids. In rev-vdW-DF2's tests of this slab with Cl, CO and an adatom, a finer k-mesh than the energies' moved an energy of adsorption by up to 0.02 eV (1.2%), a wider cell (where the site was the same) by 0.01 eV (1.1%), and more held layers by 0.04 eV (2.9%), where the percentages are of those energies' mean size.", "method": "Plane-wave PAW DFT. rev-vdW-DF2 made the structures and vibrations, from starts that learned potentials proposed, and r²SCAN+rVV10, optB88-vdW and RPBE are single points on those structures. optB88-vdW is close kin to rev-vdW-DF2, so their agreement shows little, and RPBE has no dispersion, so it binds large fragments too weakly. A star marks what is adsorbed. Each fragment is alone in its cell on a clean face, where a film that grows is crowded and rough. Energies are electronic, with no zero-point energy unless they say so. The slab is Al32Ni32, with its lowest 32 atoms held, in a cell of 0.94 nm² by 25 Å, with a dipole correction. Its k-mesh is 2×2 shifted for structures and 3×3 for energies, which are extrapolated from a Gaussian smearing of 0.2 eV. Each energy had a search for lower electronic states. rev-vdW-DF2's also tested for a magnet, and the other methods have spin only where it found one. Free molecules and solids were relaxed in rev-vdW-DF2 too, in cells and meshes of their own, and each method has one cutoff for them and the slab. Atoms count as bonded within 1.22 times the sum of their covalent radii plus 0.1 Å, and hollows of different stacking aren't told apart. Wavenumbers are with the slab held still, so by the reduced mass the stretch of a bond to one of its atoms is too low, by up to about half where that atom is much the lighter.", "search": "The learned potential PET-MAD relaxed 112 starts, which were made by bringing the free molecule down onto the face, so a form that lies behind a barrier isn't among them. It then tried 96 changes to the lowest. Another learned potential relaxed 144 more starts. DFT relaxed 4 of the proposed structures. Its metal stayed off the slab. ", "known_errors": ["Against 9 binding energies of H, O and small molecules on Ru, Rh and Ir, derived from measurements, the mean absolute error was 0.33 eV (29% of the mean size) in rev-vdW-DF2, 0.49 (43%) in r²SCAN+rVV10, 0.33 (29%) in optB88-vdW and 0.29 (25%) in RPBE. In rev-vdW-DF2, all of them were too strong. RPBE's error is mostly that of NH₃ and two alkanes, which it binds too weakly or not at all. In rev-vdW-DF2, 7 differences between them of over 0.2 eV (0.61 on average) were 25% off, and 100% had the right sign. So rev-vdW-DF2 missed our pass mark (0.2 eV and 25%, with differences under 50% off and 85% right in sign). Trends between faces are barely tested. No measured case had a halogen, a precursor or a large ligand, or was on Mo or a compound.", "In all 26 whole reactions that were checked against tabulated enthalpies (of metal halides, carbonyls and RuO₄), all four methods put the way from the gaseous precursor to the film too far uphill, by a mean 1.6 to 1.9 eV a molecule (47% to 57% of the mean size). Their spread doesn't show this error, and how it's shared among the steps is unknown.", "A random 75 early fragments were searched again, about three times as hard and from another seed. In rev-vdW-DF2 that found a state over 0.1 eV lower (3% of a mean formation energy) in 6 of them, by at most 0.8 eV. The larger ones among them had had about 50 to 65 starts on PET-MAD, where later ones have 112."], "adsorption_energy_eV": {"reaction": "Ni(CH2CHCH2)Cp(g) → Ni(CH2CHCH2)(Cp)*", "rev-vdW-DF2": -0.6, "r²SCAN+rVV10": -0.67, "optB88-vdW": -0.69, "RPBE": 0.18, "range": "0.87 eV, 163% of their mean size (0.09 eV without RPBE)", "signs": "differ, but only by RPBE's"}, "formation_energy_eV": {"reaction": "Ni(solid) + 8 CH4(g) → Ni(CH2CHCH2)(Cp)* + 11 H2(g)", "rev-vdW-DF2": 9.2, "r²SCAN+rVV10": 10.24, "optB88-vdW": 9.11, "RPBE": 10.81, "range": "1.70 eV, 17% of their mean size (1.13 eV without RPBE)", "signs": "agree"}, "desorption": {"about": "Whole, by detailed balance with an ideal gas, assuming that every collision sticks with no barrier, on 15 sites a nm². It may react sooner. The adsorbate's atoms vibrate harmonically on a rigid slab, with imaginary modes and those under 50 cm⁻¹ raised to that, which understates the entropy of what is loosely bound.", "°C": [200, 300, 400], "rev-vdW-DF2_zero_point_change_on_adsorbing_eV": 0.02, "free_energy_of_adsorption_at_10_Pa_eV": {"rev-vdW-DF2": [0.66, 0.91, 1.15], "r²SCAN+rVV10": [0.6, 0.84, 1.09], "optB88-vdW": [0.57, 0.82, 1.06]}, "log10_rate_constant_per_s": {"rev-vdW-DF2": [10.8, 11.7, 12.4], "r²SCAN+rVV10": [10.1, 11.2, 11.9], "optB88-vdW": [9.9, 11.0, 11.7], "range": [0.9, 0.7, 0.7]}, "unbound_at_this_structure_or_too_weakly_bound_for_a_rate_in": ["RPBE"]}, "in_rev-vdW-DF2": {"bonded": "no bond to the slab", "bonds_to_the_slab_Å": "none, and the nearest contact is 3.11 Å", "own_bonds_Å": {"Ni1–C2": 2.0, "Ni1–C5": 1.93, "C2–C5": 1.42, "Ni1–C7": 2.0, "C5–C7": 1.42, "Ni1–C10": 2.15, "Ni1–C12": 2.15, "C10–C12": 1.42, "Ni1–C14": 2.07, "C12–C14": 1.44, "Ni1–C16": 2.11, "C14–C16": 1.43, "Ni1–C18": 2.07, "C10–C18": 1.44, "C16–C18": 1.43}, "bader_charge_e": 0.03, "bader_charges_e": {"Ni1": 0.56, "C2": -0.13, "C5": -0.07, "C7": -0.13, "C10": -0.13, "C12": -0.12, "C14": -0.12, "C16": -0.14, "C18": -0.12}, "work_function_eV": {"clean": 4.89, "with_it": 3.91}, "largest_move_of_a_slab_atom_Å": 0.02, "wavenumbers_cm-1": "22 25 40 44 49 52 58 140 149 262 306 320 370 410 457 543 563 573 706 741 763 786 814 816 821 866 874 890 898 901 924 976 997 1004 1035 1041 1101 1172 1205 1238 1319 1329 1372 1386 1413 1455 1467 3017 3019 3052 3107 3109 3128 3131 3142 3144 3153", "structure_Å": "Ni1 0.00 0.00 4.82; C2 0.87 -0.84 6.41; H3 0.25 -1.71 6.65; H4 1.94 -1.02 6.39; C5 0.37 0.47 6.65; H6 1.05 1.31 6.80; C7 -1.01 0.67 6.40; H8 -1.42 1.68 6.38; H9 -1.73 -0.12 6.64; C10 0.07 1.22 3.05; H11 0.11 2.30 3.02; C12 1.18 0.33 3.05; H13 2.23 0.61 3.03; C14 0.66 -1.01 3.14; H15 1.27 -1.92 3.15; C16 -0.76 -0.96 3.11; H17 -1.44 -1.81 3.15; C18 -1.13 0.42 3.13; H19 -2.14 0.81 3.14"}, "run_times": ["a search for a fragment's poses with the learned potential PET-MAD (83 atoms): 592 s on 16 vCPUs (AMD EPYC).", "relaxations with a learned potential, and not DFT (83 atoms): 32 s on one shared H100.", "rev-vdW-DF2 relaxation of a slab, 5 runs (64 to 83 atoms): 23 to 348 s each on 16 vCPUs (AMD EPYC).", "rev-vdW-DF2 single point on a slab, with a search for lower electronic states, 3 runs (64 to 83 atoms): 12 to 229 s each on 16 vCPUs (AMD EPYC).", "r²SCAN+rVV10 single point on a slab, with a search for lower electronic states, 2 runs (64 to 83 atoms): 68 to 119 s each on 16 vCPUs (AMD EPYC).", "optB88-vdW single point on a slab, with a search for lower electronic states, 2 runs (64 to 83 atoms): 25 to 43 s each on 16 vCPUs (AMD EPYC).", "RPBE single point on a slab, with a search for lower electronic states, 2 runs (64 to 83 atoms): 17 to 35 s each on 16 vCPUs (AMD EPYC).", "rev-vdW-DF2 force constants of an adsorbate by finite differences in the DFT code, 4 runs (83 atoms): 295 to 416 s each on 16 vCPUs (AMD EPYC)."]}